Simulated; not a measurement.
{"formula": "Mg2Ru5SiB2", "space_group": "P4/mbm", "property": "relaxed structure and formation energy", "method": {"name": "r²SCAN", "program": "dft", "known_error": "On alloys and other crystals with few anions or none in our tests, it missed measured formation enthalpies by 0.05 eV per atom and volumes by 1.5% on average. Its competing phases and elements may have used any of our builds. Put on one zero, their energies agreed within 0.13 meV per atom in nine of ten, but about one magnetic run in fifty ended in another state."}, "notes": ["A learned potential took the relaxation's first steps, and DFT finished it. No distortion of lower symmetry was looked for, except any that an order of spins or orbitals brings, so the crystal may be unstable against one.", "The hull is built from a list of measured and predicted phases of these elements, in the same method. Most of those were relaxed by a learned potential and then loosely by DFT, which in a few left the potential's cell as it was.", "In our tests the cohesive energies of 22 transition metals missed by 0.4 eV per atom on average, and a compound carries its elements' errors in proportion.", "The states at the Fermi level are averaged over about 0.1 eV.", "A label such as Ru1 counts that element's sites, in the structure's order.", "Our list of phases has no other structure of this formula, so none was compared."], "caution": "Some of these results are doubtful; see the notes after them.", "values": {"formation_energy_eV_per_atom": -0.35, "energy_above_hull_meV_per_atom": 32, "cohesive_energy_eV_per_atom": 5.55, "band_gap_eV": 0.0, "states_at_fermi_level_per_eV_per_atom": 0.67, "unenhanced_sommerfeld_coefficient_mJ_per_K2_per_mol_of_atoms": 1.58, "density_g_per_cm3": 8.06, "volume_Å3_per_atom": 12.43, "magnetic_order": "antiferromagnetic", "kind_of_order_is_decided_in_this_method": false, "net_moment_μB_per_formula_unit": 0.0, "dimensions_of_bonding": 3, "is_polar": false, "nearest_neighbours_Å": {"Ru–B": 2.18, "Ru–Si": 2.49, "Mg–B": 2.59}, "neighbours": {"Mg": "3 B (1 at 2.59 and 2 at 2.82 Å), 10 Ru (2 at 2.71, 4 at 2.80 and 4 at 2.89 Å) and 2 Mg at 2.91 Å", "Ru1": "4 B at 2.20 Å, 4 Mg at 2.71 Å and 6 Ru (4 at 2.77 and 2 at 2.91 Å)", "Ru2": "2 B at 2.18 Å (84° apart), 2 Si at 2.49 Å, 6 Ru at 2.77 to 2.92 Å and 4 Mg (2 at 2.80 and 2 at 2.89 Å)", "Si": "8 Ru at 2.49 Å [cube]", "B": "6 Ru (4 at 2.18 and 2 at 2.20 Å) and 3 Mg (1 at 2.59 and 2 at 2.82 Å)"}, "shortest_distances_of_other_pairs_Å": {"Si–Si": 2.91, "Mg–Si": 3.41}, "lowest_mixture_of_other_formulas": [{"formula": "Mg2Ru5B4", "space_group": "Pbam", "share_of_atoms": 0.55, "formation_energy_eV_per_atom": -0.385, "structure_is_from": "the Materials Project"}, {"formula": "MgRu4Si3", "space_group": "P4/mmm", "share_of_atoms": 0.267, "formation_energy_eV_per_atom": -0.582, "structure_is_from": "Alexandria"}, {"formula": "Mg3Ru2", "space_group": "P4_132", "share_of_atoms": 0.111, "formation_energy_eV_per_atom": -0.138, "structure_is_from": "the Materials Project"}, {"formula": "Ru", "share_of_atoms": 0.072}], "energy_above_that_mixture_meV_per_atom": 32}, "structure": {"cell": {"a": 9.24, "c": 2.913}, "sites": [["Mg", "4g", 0.1753, 0.6753, 0], ["Ru", "2c", 0, 0.5, 0.5], ["Ru", "8j", 0.0681, 0.2082, 0.5], ["Si", "2a", 0, 0, 0], ["B", "4g", 0.3735, 0.8735, 0]], "relaxed_in": "r²SCAN", "before_relaxation": {"source": "a calculated one from the Alexandria database", "space_group": "P4/mbm", "cell": {"a": 9.325, "c": 2.922}, "sites": [["Mg", "4g", 0.1755, 0.6755, 0], ["Ru", "2c", 0, 0.5, 0.5], ["Ru", "8j", 0.0684, 0.2086, 0.5], ["Si", "2a", 0, 0, 0], ["B", "4g", 0.3742, 0.8742, 0]]}}, "notes_on_the_results": {"notes": ["The formation energy is relative to hcp Mg, hcp Ru, diamond Si and α-rhombohedral B.", "The magnetic order is undecided, since the lowest states are too close to rank with confidence. DFT often gives a metal weak moments that the real one lacks, so this one's may not be real."]}, "run_times": {"relaxation_and_ground_state": ["The learned potential PET-MAD, first guess at the structure, which DFT may not use (20 atoms): 13 s on 4 vCPUs (AMD EPYC).", "r²SCAN single point, 5 runs (20 atoms): from 10 s (126 k-points, light settings) to 22 s (144 k-points, spin-polarised, light settings) on 4 vCPUs (AMD EPYC), summing to 85 s.", "r²SCAN single point, 31 runs (spin-polarised): from 11 s (20 atoms, 126 k-points, light settings) to 51 s (40 atoms, 180 k-points) on 16 vCPUs, summing to 13 min.", "r²SCAN relaxation (20 atoms, 144 k-points, spin-polarised, 5 steps): 25 s on 16 vCPUs (AMD EPYC).", "r²SCAN single point, 7 runs (spin-polarised, light settings): from 44 s to 5.7 min (both of those: 20 atoms, 126 k-points) on 16 vCPUs, summing to 15 min.", "r²SCAN single point with band energies (40 atoms, 180 k-points, bands at 72 k-points, spin-polarised): 72 s on 16 vCPUs (AMD EPYC).", "Together these used 8.0 vCPU-hours."]}}